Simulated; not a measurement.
{"formula": "GaBi", "space_group": "P2_1/m", "property": "plasma frequency and Fermi velocity", "method": {"name": "r²SCAN+rVV10", "program": "The DFT code and BoltzTraP2 26.3.1", "known_error": "In our tests on 28 metals, its plasma frequencies missed the measured ones by 13% in the median and were mostly too high, most of all in the magnets Fe and FeSn, at 1.7 and 2.6 times the measured."}, "notes": ["BoltzTraP2 interpolated the bands from 11402 irreducible k-points. The sums over the Fermi surface are at 300 K, without spin–orbit coupling. The plasma frequency is Drude's, unscreened. All electrons are taken to have one mean free path λ, which isn't calculated. Correlations that make electrons heavier are left out."], "caution": "The crystal's structure or ground state is in some doubt; see the notes after the results.", "structure": {"cell": {"a": 3.208, "b": 3.334, "c": 9.864, "beta": 99.19}, "sites": [["Ga", "2e", 0.2121, 0.25, 0.4233], ["Bi", "2e", 0.9136, 0.25, 0.8332]], "relaxed_in": "r²SCAN+rVV10", "starting_structure": "a calculated one from the Alexandria database"}, "values": {"plasma_frequency_eV": 8.48, "rms_fermi_velocity_1e5_m_per_s": 13.2, "resistivity_times_mean_free_path_1e-16_ohm_m2": 9.59, "lowest_plasma_frequency_eV": 4.87, "highest_plasma_frequency_eV": 9.83, "resistivity_times_mean_free_path_along_best_axis_1e-16_ohm_m2": 6.99, "resistivity_times_mean_free_path_along_worst_axis_1e-16_ohm_m2": 22.8}, "ground_state": {"method": "r²SCAN+rVV10", "program": "dft", "energy_above_hull_meV_per_atom": 126, "magnetic_order": "none"}, "notes_on_the_results": {"notes": ["The plasma frequency is 9.83 eV along b, 9.76 along a and 4.87 normal to the ab plane, with a root mean square of 8.48. On their own k-mesh, these sums have 0.41 states per eV and atom at the Fermi level.", "The resistivity times λ is 6.99 × 10⁻¹⁶ Ω m² along b, 7.94 along a and 22.8 normal to the ab plane, with a harmonic mean of 9.59.", "The remaining notes are on the crystal's structure and ground state.", "The crystal's structure is within 0.1 Å of space group Cmcm.", "Another structure of this formula, one from the Materials Project in space group F-43m, lies 121 meV per atom below the crystal."]}, "run_times": {"this_property": ["r²SCAN+rVV10 single point with band energies (4 atoms, 432 k-points, bands at 200 k-points): 18 s on 4 vCPUs (AMD EPYC).", "r²SCAN+rVV10 single point with band energies, 12 runs (4 atoms, 432 k-points): from 6 s (bands at 320 k-points) to 27 s (bands at 2,851 k-points) on 16 vCPUs (AMD EPYC), summing to 2.9 min.", "BoltzTraP2, band interpolation and Boltzmann transport, 3 runs (4 atoms): from 12 s (6 bands, 200 irreducible k-points) to 14 s (7 bands, 1,473 irreducible k-points) on 4 vCPUs (Intel Xeon), summing to 39 s.", "BoltzTraP2, band interpolation and Boltzmann transport, 2 runs (4 atoms, 7 bands): 45 s (4,043 irreducible k-points) and 6.3 min (11,402 irreducible k-points) on 32 vCPUs (AMD EPYC).", "Together these used 4.6 vCPU-hours."]}}